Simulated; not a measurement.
{"formula": "Ba6ZnN2", "space_group": "C2/m", "property": "electric field gradients and quadrupole couplings", "method": {"name": "r²SCAN+rVV10", "program": "dft", "known_error": "These runs use the DFT code's usual PAW data, as the ground state did."}, "notes": ["The gradients are for atoms at rest. Vzz is the tensor's principal value of largest size. A coupling is the size of eQVzz/h, for the isotope's tabulated quadrupole moment Q (Stone, IAEA, INDC(NDS)-0833, 2021). A site's number counts its element's sites in the structure's order.", "The gradients are those of the magnetic state, whose order, uneven filling of the orbitals or slight distortion can give a site a gradient or an asymmetry that the structure's symmetry forbids. Where it makes a site's atoms differ, the largest is given. An NQR line leaves out the hyperfine field of that order, which would split it."], "caution": "Some of these results are doubtful; see the notes after them.", "structure": {"cell": {"a": 14.369, "b": 5.38, "c": 10.174, "beta": 107.72}, "sites": [["Ba", "4i", 0.0586, 0, 0.7017], ["Ba", "4i", 0.2951, 0, 0.4301], ["Ba", "4i", 0.3451, 0, 0.8719], ["Zn", "2a", 0, 0, 0], ["N", "4i", 0.2152, 0, 0.6416]], "relaxed_in": "r²SCAN+rVV10", "starting_structure": "a calculated one from the Alexandria database"}, "values": {"sites": {"Ba1": {"Vzz_1e21_V_per_m2": -19.7, "asymmetry": 0.3, "isotope": "137Ba", "quadrupole_coupling_size_MHz": 112, "highest_NQR_line_MHz": 57.0}, "Ba2": {"Vzz_1e21_V_per_m2": -17.1, "asymmetry": 0.91, "isotope": "137Ba", "quadrupole_coupling_size_MHz": 97.4, "highest_NQR_line_MHz": 55.1}, "Ba3": {"Vzz_1e21_V_per_m2": -16.9, "asymmetry": 0.31, "isotope": "137Ba", "quadrupole_coupling_size_MHz": 96.6, "highest_NQR_line_MHz": 49.1}, "Zn": {"Vzz_1e21_V_per_m2": -3.16, "asymmetry": 0.89, "isotope": "67Zn", "quadrupole_coupling_size_MHz": 9.32, "highest_NQR_line_MHz": 2.51}, "N": {"Vzz_1e21_V_per_m2": 1.26, "asymmetry": 0.76, "Vzz_axis": "towards a neighbouring Ba", "isotope": "14N", "quadrupole_coupling_size_MHz": 0.624, "highest_NQR_line_MHz": 0.586}}}, "ground_state": {"method": "r²SCAN+rVV10", "program": "dft", "energy_above_hull_meV_per_atom": 97, "magnetic_order": "antiferromagnetic"}, "notes_on_the_results": {"notes": ["At Ba1, Ba2, Ba3 and Zn, a coarser mesh of k-points may change the gradient by up to a quarter, or by 0.04 × 10²¹ V/m² where it is small.", "Where the asymmetry is near 1, Vzz's sign and axis say little.", "The remaining notes are on the crystal's structure and ground state.", "Only some starts reach its moments, and DFT often gives such a metal moments that the real one lacks, so this one's may not be real."]}, "run_times": {"this_property": ["r²SCAN+rVV10 single point with electric field gradients (18 atoms, 288 k-points, spin-polarised): 3.3 min on 16 vCPUs (Intel Xeon).", "r²SCAN+rVV10 single point with electric field gradients on a coarser k-mesh as a check (18 atoms, 120 k-points, spin-polarised): 81 s on 16 vCPUs (Intel Xeon).", "Together these used 74 vCPU-minutes."]}}